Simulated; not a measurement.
{"defect": "interstitial O", "place": "2.1 Å from the electrode's outer plane at interface 1", "stack": "amorphous HfO₂ between TaN(001) electrodes", "series": ["Interstitial O, in a stack of amorphous HfO₂ between TaN(001) electrodes, by its depth", "Interstitial O at the interface, for amorphous HfO₂ between electrodes, by the electrode", "Interstitials at interface 1, in a stack of amorphous HfO₂ between TaN(001) electrodes, by the element"], "model": "The clean cell has 301 atoms and an area of 126 Å², with sides of 11.2 and 11.2 Å. It repeats the electrode and the oxide with no vacuum, so it's a shorted capacitor with two interfaces, whose outer planes of metal are 18.6 Å apart. The electrode is 5 atomic planes of stoichiometric rock-salt TaN(001). It has r²SCAN's lattice. The oxide has its exact formula, with no further oxygen for the electrode. So thin a glass lies partly in layers along the electrodes. The learned potential PET-MAD melted the oxide and cooled it over 19 ps to its bulk's density, with springs that kept the electrode whole and the layers from mixing. r²SCAN took the lowest of 3 such stacks, moved oxygen between its faces and its middle to let out a frozen charge, tried 28 local disturbances on it (none of the last round lowered it by over 0.06 eV), and relaxed its atoms and period. It is one model, and a real interface has many structures. A barrier comes from a straight line through the oxide's inner potentials, extended towards the metal, though in a glass they can bend. ", "method": "Plane-wave PAW DFT, with waves that fade out about a cutoff of 510 eV and end at 561, a shifted 2×2×1 k-mesh and 0.2 eV of Gaussian smearing, extrapolated to none. The meta-GGA r²SCAN relaxed all the atoms. The screened hybrid HSE06, the meta-GGA LAK and the GGA PBEsol are single points on its structures. Each functional's last run had a search for lower electronic states, and a free spin unless a note says otherwise. A hybrid gives the oxide the widest gap of these, and is the least suited to the metal. The learned potential PET-MAD tried it in 14 voids of this region, and relaxed 29 more starts around the best. r²SCAN relaxed 3 of the resulting forms. Before r²SCAN's lowest form was chosen, another learned potential relaxed 64 distortions of the best so far, and r²SCAN relaxed 3 of the new forms that it gave. The lattice is the clean stack's. Every formation energy includes r²SCAN's step to a 4×4×1 mesh, which is −0.01 eV. The oxide's band edges are its bulk's in the same functional, lined up by the potential at its inner atoms. A glass's lie in the tails of its bands. The cell is neutral, so any charge on the defect comes from the electrodes, whose Fermi level sets it. Every value is for this cell's 8.0 × 10¹³ defects per cm², with no correction to a lone defect. Inside the oxide that density favours smaller charges, lowers a positive defect's levels and raises a negative one's. No value has vibrations or temperature.", "known_errors": "Against 10 measured barriers for electrons, in stacks with stoichiometric interfaces, HSE06 was 1.34 eV off on average (42% of their size), mostly too low. That failed our check, as it did no better between like cases than predicting no change. Against 8 measured barriers for electrons, in stacks with oxidised interfaces, HSE06 was 0.80 eV off on average (25% of their size), mostly too low. That failed our check, as it did no better between like cases than predicting no change. A defect's shift of the barrier had the measured sign in 9 of 9 cases in HSE06, as a median over sites, though 7 of those medians were under 0.1 eV. No formation energy or size of a shift was checked. Where this model's barriers differ from a real gate's, a defect inside the oxide can take another charge there, and its energy differs by about its charge times that. In r²SCAN, doubling the cell's area (at one k-point) lowered the formation energies of charged defects inside the oxide by 0.07 to 0.21 eV in HfO₂ (four cases, averaging 3.5% of their mean size) and by 0.4 to 0.5 eV in SiO₂ (three, 23%). It moved two in amorphous Al₂O₃ by −0.1 and +0.7 eV, the second of which had rebuilt the small cell's glass, and two at an interface by up to 0.06 eV. A harder search, from other random starts, agreed within 0.02 eV in 22 of 23 sampled cases, and lowered one O vacancy in a glass by 1.4 eV (23%). Both used only PET-MAD. Further starts from another learned potential lowered 5 of 50 cases by over 0.1 eV, by a median of 0.4 eV (19%) and up to 4.8, and the method says whether this case had those. No search annealed, so a lower form can still be missed, above all in a glass.", "conventions": "A formation energy exchanges atoms with O₂ molecules. Edges and peaks count from the Fermi level, and the near atoms' places from the defect, with z rising through the oxide from interface 1 to 2. The barrier runs from the Fermi level to the oxide's conduction edge. The bands' shift fades towards a far electrode because the two are shorted. The barrier's shift follows that of the bands back to the nearer interface, and a positive one raises the electrode's effective work function. A peak is one in the density of Kohn–Sham states on the oxide's atoms near the defect, between −5 and +2.8 eV, and isn't a charge transition level. An orbital of both spins that lay wholly on those atoms would count as two states.", "formation_energy_eV": {"HSE06": -5.04, "LAK": -5.27, "r²SCAN": -5.3, "PBEsol": -4.93}, "shift_of_that_barrier_eV": {"HSE06": -0.04, "LAK": -0.06, "r²SCAN": -0.04, "PBEsol": -0.03}, "agreement_of_the_functionals": {"formation_energy": "the same sign in all, with a spread of 0.37 eV, or 7% of its mean size", "shift_of_the_barrier": "the same sign in all, with a spread of 0.03 eV"}, "relaxed_structure": {"r²SCAN": {"bonds_angstrom": {"O302": {"Hf269": 2.06, "Ta110": 2.1, "Hf265": 2.16}}, "largest_move_of_a_host_atom_angstrom": {"within 5 Å": 0.18, "beyond": 0.13}, "near_atoms_angstrom": {"O302": [0.0, 0.0, 0.0], "Hf269": [-0.51, 1.98, 0.23], "Ta110": [-0.33, -0.41, -2.03], "Hf265": [2.1, 0.07, 0.47], "O132": [-0.9, -1.59, 1.79], "N105": [1.84, 0.11, -1.86], "O233": [0.31, 1.2, 2.33], "N120": [-0.76, 1.85, -1.92], "N108": [-2.35, -0.83, -1.33], "O212": [1.42, 2.44, -0.07], "O181": [2.1, -2.04, -0.01], "Hf232": [-2.67, -1.24], "Hf165": [-0.05, -3.04, 0.48], "N107": [0.07, -2.61, -1.77], "O205": [2.2, -0.71, 2.43], "O199": [-1.9, 2.33, 1.71], "Ta123": [1.46, 2.21, -2.25]}}}, "other_minima_without_the_electronic_search": {"r²SCAN": [{"eV_higher": 0.2, "bonded_to": "two Hf and one Ta"}]}, "electrons": {"HSE06": {"oxide_edges_nearest_the_defect_in_the_clean_stack_eV": {"valence": -4.27}, "those_edges_as_the_layer_of_defects_shifts_them_eV": {"valence": -4.32, "conduction": 1.24}, "peaks_that_it_adds_in_that_gap": "none found", "bader_electrons_gained_by_the_electrode": -0.65, "bader_charges": {"O302": -1.37, "Hf269": 2.62, "Ta110": 1.74, "Hf265": 2.75}, "their_changes_from_the_clean_stack": {"Hf269": 0.34, "Ta110": 0.57, "Hf265": 0.17}, "spin_on_the_near_atoms_muB": 0.0, "shift_of_the_oxide's_bands_eV_by_distance_from_that_interface": {"4 Å": -0.04, "7 Å": -0.02, "10 Å": -0.03, "12 Å": -0.02, "15 Å": -0.02}}, "LAK": {"oxide_edges_nearest_the_defect_in_the_clean_stack_eV": {"valence": -3.65}, "those_edges_as_the_layer_of_defects_shifts_them_eV": {"valence": -3.7, "conduction": 0.88}, "peaks_that_it_adds_in_that_gap": "none found", "bader_electrons_gained_by_the_electrode": -0.66, "bader_charges": {"O302": -1.38, "Hf269": 2.63, "Ta110": 1.81, "Hf265": 2.75}, "their_changes_from_the_clean_stack": {"Hf269": 0.35, "Ta110": 0.59, "Hf265": 0.17}, "spin_on_the_near_atoms_muB": 0.0, "shift_of_the_oxide's_bands_eV_by_distance_from_that_interface": {"4 Å": -0.05, "7 Å": -0.04, "10 Å": -0.04, "12 Å": -0.03, "15 Å": -0.02}}, "r²SCAN": {"oxide_edges_nearest_the_defect_in_the_clean_stack_eV": {"valence": -3.52}, "those_edges_as_the_layer_of_defects_shifts_them_eV": {"valence": -3.56, "conduction": 0.88}, "peaks_that_it_adds_in_that_gap": "none found", "bader_electrons_gained_by_the_electrode": -0.62, "bader_charges": {"O302": -1.35, "Hf269": 2.57, "Ta110": 1.72, "Hf265": 2.7}, "their_changes_from_the_clean_stack": {"Hf269": 0.34, "Ta110": 0.56, "Hf265": 0.18}, "spin_on_the_near_atoms_muB": 0.0, "shift_of_the_oxide's_bands_eV_by_distance_from_that_interface": {"4 Å": -0.03, "7 Å": -0.02, "10 Å": -0.03, "12 Å": -0.02, "15 Å": -0.01}}, "PBEsol": {"oxide_edges_nearest_the_defect_in_the_clean_stack_eV": {"valence": -3.16}, "those_edges_as_the_layer_of_defects_shifts_them_eV": {"valence": -3.19, "conduction": 0.7}, "peaks_that_it_adds_in_that_gap": "none found", "bader_electrons_gained_by_the_electrode": -0.56, "bader_charges": {"Hf269": 2.46, "Ta110": 1.62, "Hf265": 2.58}, "their_changes_from_the_clean_stack": {"Hf269": 0.33, "Ta110": 0.51, "Hf265": 0.18}, "spin_on_the_near_atoms_muB": 0.0, "shift_of_the_oxide's_bands_eV_by_distance_from_that_interface": {"4 Å": -0.03, "7 Å": -0.02, "10 Å": -0.02, "12 Å": -0.02, "15 Å": -0.01}}}, "run_times": ["survey of an interstitial's places with the learned potential PET-MAD (302 atoms): 154 s on 16 vCPUs (Intel Xeon).", "search of the defect's forms with the learned potential PET-MAD (302 atoms): 382 s on 16 vCPUs (AMD EPYC).", "relaxation with r²SCAN, 7 runs (301 to 302 atoms): 140 to 557 s each on 32 vCPUs (AMD EPYC, Intel Xeon).", "single point with r²SCAN, 4 runs (301 to 302 atoms): 437 to 1,788 s each on 32 vCPUs (AMD EPYC, Intel Xeon).", "relaxations with a learned potential, and not DFT (302 atoms): 15 s on one shared H100.", "single point with HSE06, 2 runs (301 to 302 atoms): 314 to 353 s each on one H200.", "single point with LAK, 2 runs (301 to 302 atoms): 1,322 to 3,595 s each on 32 vCPUs (AMD EPYC).", "single point with PBEsol, 2 runs (301 to 302 atoms): 747 to 1,833 s each on 32 vCPUs (AMD EPYC, Intel Xeon)."]}